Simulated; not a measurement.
{"formula": "BaCrIO6", "space_group": "P312", "property": "magnetic ordering temperature, exchange couplings and magnons", "method": {"name": "r²SCAN fit to collinear orders' energies, with a classical Monte Carlo", "program": "The DFT code and UppASD 6.0.2", "known_error": "On insulators in our tests, it came within a quarter of the measured ordering temperature for 8 of 17, and was mostly too high."}, "notes": ["These values belong to the calculated collinear order, which may well not be the real one, and another order would have others.", "The couplings are from the energies of collinear orders, with the relaxed crystal held. 16 runs were made, in cells of up to 36 atoms. The k-meshes have 18 to 48 points.", "The model leaves out anisotropy, which can hold a collinear order against a small gain.", "The Curie–Weiss temperature is much rougher than an ordering temperature, and can have the wrong sign where couplings compete.", "A coupling's neighbours are the number of such pairs that an atom of its first site has, on average.", "With the same couplings, quantum spins S would have mean-field and Curie–Weiss temperatures (S + 1)/S times as large as these classical ones.", "For Cr, Mn, Fe and Ni, r²SCAN's couplings are about 1.2 to 2.2 times too strong (judging by Alaei et al., arXiv:2504.15764). Classical spins order too low, which partly hides that in the temperature.", "The values leave out spin–orbit coupling.", "The remaining notes are on the crystal's structure and ground state.", "r²SCAN can choose the wrong magnetic order, or give one to a crystal that really has none."], "caution": "Some of these results are doubtful; see the notes after them.", "structure": {"cell": {"a": 5.171, "c": 5.796}, "sites": [["Ba", "1a", 0, 0, 0], ["Cr", "1d", "1/3", "2/3", 0.5], ["I", "1f", "2/3", "1/3", 0.5], ["O", "6l", 0.3876, 0.0131, 0.6855]], "relaxed_in": "r²SCAN", "starting_structure": "a calculated one from the Alexandria database"}, "values": {"neel_temperature_K": null, "mean_field_temperature_K": null, "curie_weiss_temperature_K": -72, "model_keeps_the_order": false, "magnon_bandwidth_meV": null, "mean_spins_with_what_they_induce_μB": {"Cr": 3.0}, "chief_couplings": [{"pair": "Cr–Cr", "distance_Å": 5.17, "neighbours": 6, "spins": "67% opposed", "J_meV": -3.09}, {"pair": "Cr–Cr", "distance_Å": 8.96, "neighbours": 6, "spins": "67% opposed", "J_meV": -0.03}]}, "ground_state": {"method": "r²SCAN", "program": "dft", "energy_above_hull_meV_per_atom": 85, "magnetic_order": "antiferromagnetic"}, "notes_on_the_results": {"notes": ["They are fitted to E = −Σ J e·e over pairs of unit vectors, so a positive J favours parallel spins. There are 5 couplings, out to 9.0 Å, which take in those of longer bonds. Of the couplings, 3 are too small to tell from none, and taken as none. The fit misses the energies by 0.02 meV per spin, where those energies span 12 meV per spin.", "All of one atom's couplings add up to: Cr +6.23 meV. In such a sum each counts as positive where it favours this order. In the model, parallel spins lie 12 meV per spin above this order, with the structure held.", "Cooled in UppASD, the model ends in a spiral or canted state, 1.4 meV per spin below this order. That gain is 31.5% of the cooled state's energy. In that state the Cr–Cr pairs at 5.17 Å that are parallel in this order have a mean cosine of −0.50, and the Cr–Cr pairs at 5.17 Å that are opposed in this order have a mean cosine of −0.50.", "In a classical Monte Carlo (UppASD) the cooled state orders at 10 K, against 35 K in mean field. Since that state isn't the collinear order that was calculated, neither of its temperatures is given as a value. In one direction its order has next to no stiffness, since its layers or chains are hardly coupled or since couplings cancel, and a lone layer or chain of such spins never quite orders. So the Monte Carlo's figure is only an estimate: the temperature at which the order spreads across the finite sample that was simulated, or across one of its layers. Whether and where the real crystal orders would depend on its anisotropy and on quantum fluctuations, which are left out.", "The remaining notes are on the crystal's structure and ground state.", "A non-collinear magnetic order, of which none was calculated, is likely to be lower.", "Without a U, the gap in r²SCAN of a compound with moments on an open d shell can be several times too narrow."]}, "run_times": {"this_property": ["r²SCAN single point, 6 runs (18 atoms, spin-polarised): from 22 s (48 k-points) to 33 s (36 k-points) on 4 vCPUs (Intel Xeon), summing to 2.8 min.", "r²SCAN single point, 10 runs (36 atoms, spin-polarised): from 10 s to 31 s (both of those: 18 k-points) on 16 vCPUs, summing to 4.0 min.", "UppASD, classical Heisenberg Monte Carlo temperature scan with the model's ground state (2 spins and 12 couplings per cell, supercells of some thousands of spins): 52 s on 16 vCPUs (Intel Xeon).", "Together these used 89 vCPU-minutes."]}}